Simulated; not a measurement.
{"formula": "CsSc(CO3)2", "space_group": "C2/c", "property": "band gap", "method": {"name": "HSE06, without phonons or spin–orbit coupling, but for the values that name the coupling", "program": "dft", "known_error": "In our tests on crystals other than halides to which it gave 4 to 6 eV, HSE06 missed 14 measured band gaps by 0.4 eV on average, nearly always too narrow, and 28 edges of absorption by as much, either way."}, "notes": ["Coordinates of k are in the reciprocal axes of the conventional cell."], "caution": "The crystal's structure or ground state is in some doubt; see the notes after the results.", "values": {"band_gap_eV": 5.47, "gap_type": "indirect", "valence_top_at": "Γ", "conduction_bottom_at": "zone-boundary point k = (0, 1, 0)", "least_direct_gap_eV": 5.76, "least_direct_gap_at": "zone-boundary point k = (0, 1, 0)", "band_gap_with_spin_orbit_eV": 5.47}, "structure": {"cell": {"a": 8.793, "b": 9.453, "c": 7.529, "beta": 113.4}, "sites": [["Cs", "4e", 0, 0.108, 0.25], ["Sc", "4e", 0, 0.6546, 0.25], ["C", "8f", 0.2054, 0.3877, 0.202], ["O", "8f", 0.0899, 0.3439, 0.0456], ["O", "8f", 0.1582, 0.1816, 0.7222], ["O", "8f", 0.1857, 0.5008, 0.7875]], "relaxed_in": "r²SCAN", "starting_structure": "a calculated one from the Alexandria database"}, "ground_state": {"method": "r²SCAN", "program": "dft", "energy_above_hull_meV_per_atom": 20, "band_gap_eV": 4.06, "magnetic_order": "none"}, "notes_on_the_results": {"notes": ["Spin–orbit coupling doesn't change the gap in r²SCAN on this structure, and so is taken not to change HSE06's.", "The remaining notes are on the crystal's structure and ground state.", "The crystal lies 20 meV per atom above another structure of this formula, one from our own calculations in space group R-3m."]}, "run_times": {"this_property": ["HSE06 single point with band energies (20 atoms, 18 k-points, bands at 4 k-points): 14 s on 16 vCPUs (AMD EPYC).", "r²SCAN+SOC single point with band energies (20 atoms, 36 k-points, with a search for the band edges over many further k-points): 13 s on 16 vCPUs (AMD EPYC).", "Together these used 7.2 vCPU-minutes.", "Of these, the runs added for a study of the band edges with spin–orbit coupling (methods run: r²SCAN+SOC) used 3.5 vCPU-minutes.", "A calculation may also rest on runs that weren't added for it."]}}